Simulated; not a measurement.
{"material": "amorphous SiO₂/largely crystalline HfO₂ with an oxide layer of 50% Lu and 50% Ti", "family": "dipole layers between amorphous silica and largely crystalline hafnia", "design": {"dopant": "Lu", "codopant": "Ti", "share": 50}, "added_cations_1e14_per_cm2": {"Lu": 3.63, "Ti": 3.63}, "method": "Learned potentials made this structure. NEP89 quenched the two films, and PET-MAD relaxed them, and then, with every mass set to 25 u, melted the middle of the stack at 5000 K, held it at 3200 K for 4.5 ps, cooled it to 1400 K in 9 ps and then to 100 K, and relaxed it. r²SCAN at 500 eV (PAW, Γ point, dipole correction) then relaxed it for up to 12 steps, towards 0.12 eV/Å. Atoms tagged 0 stayed where the potentials put them, and those tagged 2 moved as one body. The undoped stacks' and crystalline oxides' values were calculated beforehand in the DFT code, with the same PAW files. A threshold shift is the vacuum step of a blank, which is the same stack with a layer of HfO₂, less this stack's.", "check_against_measurements": "This method missed its check: for six elements, differences between mean shifts were 0.32 V off, where 0.25 was allowed and predicting no change gives 0.44. That supports a large change's direction, and not its size. The other quantities are unchecked. No measured shift was compared for Lu. Measured with Ti alone, in other stacks: about +0.25 V for 1 nm of its oxide (Maeng et al., Applied Physics Letters 96, 082905, 2010).", "limits": "There is no silicon channel, gate metal or fixed charge, and the layer was put at the interface by hand. The potentials have no explicit long-range electrostatics. PET-MAD's energies favour large dipoles more than r²SCAN's do, so it probably exaggerates differences between layers. The slab's free faces can set its gap. The melt's height is fixed by an assumed volume for each oxide, which the added thickness mostly repeats.", "note": "This is one small glass. Its step scatters from glass to glass by 0.6 to 1.2 V, depending on the layer, so only the mean of many is a prediction. A state's shares are as the DFT code divides it among the atoms, and another division would give other shares.", "zero_of_the_shifts": "The blank only adds HfO₂ to HfO₂, which should shift nothing, yet its vacuum step lies 0.26 ± 0.05 V from that of the stack with no layer, for an unknown cause. So the zero of these shifts is unsure by about that much, and those from the blank were mostly more negative than the measured ones. This layer's mean shift is negative from the blank and positive from the stack with no layer, so the calculation doesn't show which way it moves a threshold.", "threshold_shift_of_all_cells_V": {"mean": -0.128, "standard_error": 0.069, "cells": 127, "mean_from_the_stack_with_no_layer": 0.135}, "r2SCAN": {"vacuum_step_hafnia_less_silica_eV": -1.671, "slab_gap_eV": 3.245, "highest_filled_state_shares": {"O": 0.92, "Si": 0.03, "Hf": 0.01, "Ti": 0.01, "Lu": 0.04}, "lowest_empty_state_shares": {"O": 0.22, "Si": 0.0, "Hf": 0.02, "Ti": 0.75, "Lu": 0.01}, "threshold_shift_V": 0.569, "largest_force_left_eV_per_angstrom": 0.118, "dopants": {"Lu": {"effective_coordination_number": 4.92, "oxygen_bond_angstrom": 2.209, "share_of_its_oxygens_on_Si": 0.5, "share_of_its_oxygens_on_Hf": 0.33}, "Ti": {"effective_coordination_number": 4.77, "oxygen_bond_angstrom": 1.888, "share_of_its_oxygens_on_Si": 0.25, "share_of_its_oxygens_on_Hf": 0.44}}, "Si_O_Si_bridges": 39, "oxygens_on_one_Si": 17, "O_O_bonds": 0}, "structure_from_the_learned_potentials": {"cell_angstrom": [10.5, 10.5, 29.0], "elements": "O Si O Si O O Si Si O Si O Si O O O O Si O O O O Si Si O O O Si O O O O O Si O O O O Si O O O O Si O O Si Si Si O O O Si O O Si O O O O O O Si Si O O O O O Si Si Si Si O O O O O Hf O Hf O Hf O O O O Hf O O O Hf O O O Hf Hf O O O O O Hf O O O Hf O O O O O Hf Hf Hf Hf Hf Hf O O Hf O O O O Hf Hf O Hf O O Hf O Hf O O O O Hf Hf Hf O O O O O O Ti Lu O O Lu O Ti Ti O O O O O Ti Lu O Lu O O O", "tags": "1100011110000011101010000110011010101000100101000000110010011111111111001212111211112212122112111112212212221221121221222122121222221111221212111111111111111111111111", "positions_angstrom": [[2.909, 1.908, 11.993], [6.471, 2.234, 11.046], [5.775, 4.204, 5.577], [0.482, 7.724, 6.22], [7.397, 4.171, 7.586], [3.041, 3.411, 9.864], [5.367, 10.16, 11.032], [1.138, 8.909, 12.36], [5.968, 3.25, 12.136], [7.151, 4.893, 6.14], [1.87, 5.605, 8.455], [2.647, 4.184, 8.466], [4.549, 8.046, 6.478], [10.038, 4.964, 7.451], [6.83, 2.783, 9.61], [7.548, 5.248, 10.218], [6.557, 6.459, 9.807], [0.224, 9.252, 5.676], [7.664, 7.651, 9.686], [6.677, 8.81, 7.591], [5.435, 10.236, 12.615], [1.114, 0.074, 6.128], [10.056, 5.0, 5.82], [2.691, 8.866, 8.381], [0.391, 0.531, 7.496], [9.24, 5.603, 12.365], [5.17, 6.252, 12.612], [0.072, 7.45, 7.795], [1.223, 1.496, 5.347], [10.153, 5.826, 9.928], [10.076, 9.23, 12.87], [8.544, 4.627, 5.316], [2.686, 9.644, 9.795], [0.797, 4.043, 5.34], [10.255, 1.541, 12.415], [3.434, 2.932, 5.631], [6.652, 9.952, 10.027], [5.918, 7.465, 7.109], [4.088, 4.281, 7.73], [10.306, 6.548, 5.338], [2.116, 9.873, 13.271], [8.363, 1.619, 7.681], [0.286, 5.98, 8.476], [3.797, 5.424, 12.664], [2.669, 10.062, 6.181], [2.154, 9.652, 18.72], [9.507, 0.617, 8.304], [7.537, 9.067, 8.936], [5.611, 6.534, 8.401], [2.092, 7.518, 6.168], [8.942, 9.605, 8.408], [4.738, 3.371, 6.534], [7.774, 1.431, 11.542], [9.798, 1.121, 9.813], [7.131, 2.637, 8.071], [1.788, 3.089, 7.593], [9.336, 3.468, 10.807], [5.706, 2.26, 7.304], [6.842, 6.506, 6.172], [5.753, 3.466, 16.103], [5.036, 1.352, 10.612], [9.332, 1.887, 11.178], [6.064, 7.629, 14.874], [5.565, 6.629, 11.086], [5.1, 7.653, 13.506], [1.454, 9.265, 10.768], [4.116, 9.295, 10.504], [2.732, 0.767, 9.552], [3.329, 1.945, 10.489], [9.047, 5.062, 10.875], [1.808, 2.898, 5.956], [3.081, 8.616, 6.816], [8.937, 5.502, 19.948], [2.069, 9.028, 23.68], [3.02, 8.375, 19.164], [5.569, 9.026, 23.676], [7.639, 7.609, 14.466], [9.263, 10.015, 18.027], [2.438, 5.408, 19.923], [3.82, 2.628, 23.242], [0.407, 3.677, 18.372], [3.899, 1.581, 19.541], [5.896, 9.114, 15.527], [10.304, 7.752, 15.326], [3.822, 4.098, 21.852], [7.321, 4.097, 21.86], [0.015, 7.129, 17.215], [2.078, 6.585, 23.625], [5.735, 7.9, 18.936], [0.319, 4.101, 21.864], [7.318, 2.624, 23.247], [10.468, 1.053, 17.941], [5.658, 5.509, 20.027], [9.068, 6.584, 23.632], [2.294, 4.308, 18.216], [0.352, 1.947, 19.631], [5.673, 2.782, 19.546], [8.971, 0.093, 19.947], [1.815, 6.304, 17.422], [2.073, 3.777, 23.672], [7.323, 1.372, 21.661], [3.981, 6.721, 19.617], [3.827, 6.626, 21.666], [0.312, 1.375, 21.666], [7.263, 0.206, 17.933], [5.572, 5.215, 22.148], [0.317, 9.346, 21.867], [7.322, 6.624, 21.67], [8.722, 10.453, 15.858], [3.818, 9.346, 21.86], [9.067, 3.775, 23.68], [8.981, 4.274, 18.381], [9.015, 9.0, 14.494], [3.82, 7.877, 23.253], [5.685, 4.166, 18.018], [0.319, 7.88, 23.26], [9.069, 5.216, 22.156], [1.835, 0.153, 19.996], [5.57, 1.332, 23.612], [7.319, 7.876, 23.256], [3.818, 1.371, 21.661], [3.874, 2.881, 17.874], [7.321, 9.344, 21.862], [5.571, 6.582, 23.626], [7.127, 1.548, 16.163], [0.318, 2.628, 23.25], [5.313, 6.562, 15.848], [5.57, 10.46, 22.143], [0.321, 6.627, 21.675], [9.067, 9.027, 23.684], [2.068, 10.463, 22.149], [5.567, 3.774, 23.673], [7.354, 6.795, 19.48], [0.783, 9.08, 18.0], [5.508, 0.256, 19.951], [3.506, 8.538, 16.29], [2.067, 1.336, 23.617], [9.068, 10.464, 22.15], [7.298, 1.5, 19.582], [2.072, 5.217, 22.15], [4.136, 5.553, 17.881], [9.065, 1.333, 23.623], [2.904, 1.171, 15.101], [7.59, 2.787, 17.737], [2.696, 3.928, 16.025], [1.314, 7.341, 12.566], [3.892, 2.467, 15.905], [1.527, 1.636, 13.408], [3.32, 0.165, 18.073], [7.234, 5.444, 17.996], [5.2, 9.543, 17.61], [2.497, 6.284, 14.832], [6.1, 3.634, 13.936], [2.918, 4.622, 14.098], [1.327, 4.064, 13.58], [4.265, 3.217, 14.156], [8.845, 7.949, 18.283], [6.278, 5.405, 13.509], [2.236, 2.738, 19.742], [3.447, 6.769, 16.303], [4.086, 9.919, 14.323], [5.251, 0.938, 16.191], [0.256, 6.038, 13.667], [7.39, 2.421, 14.409], [9.683, 5.438, 16.886], [8.97, 2.736, 19.854]]}, "structure_after_r2SCAN": {"cell_angstrom": [10.5, 10.5, 29.0], "elements": "O Si O Si O O Si Si O Si O Si O O O O Si O O O O Si Si O O O Si O O O O O Si O O O O Si O O O O Si O O Si Si Si O O O Si O O Si O O O O O O Si Si O O O O O Si Si Si Si O O O O O Hf O Hf O Hf O O O O Hf O O O Hf O O O Hf Hf O O O O O Hf O O O Hf O O O O O Hf Hf Hf Hf Hf Hf O O Hf O O O O Hf Hf O Hf O O Hf O Hf O O O O Hf Hf Hf O O O O O O Ti Lu O O Lu O Ti Ti O O O O O Ti Lu O Lu O O O", "tags": "1100011110000011101010000110011010101000100101000000110010011111111111001212111211112212122112111112212212221221121221222122121222221111221212111111111111111111111111", "positions_angstrom": [[2.887, 1.868, 11.95], [6.453, 2.268, 11.025], [5.775, 4.204, 5.577], [0.482, 7.724, 6.22], [7.397, 4.171, 7.586], [3.039, 3.429, 9.869], [5.37, 10.198, 10.989], [1.077, 8.947, 12.267], [5.935, 3.344, 12.038], [7.151, 4.893, 6.14], [1.87, 5.605, 8.455], [2.647, 4.184, 8.466], [4.549, 8.046, 6.478], [10.038, 4.964, 7.451], [6.84, 2.803, 9.598], [7.527, 5.257, 10.229], [6.569, 6.474, 9.779], [0.224, 9.252, 5.676], [7.688, 7.652, 9.67], [6.677, 8.81, 7.591], [5.479, 10.311, 12.564], [1.114, 0.074, 6.128], [10.056, 5.0, 5.82], [2.691, 8.866, 8.381], [0.391, 0.531, 7.496], [9.208, 5.58, 12.362], [5.119, 6.365, 12.494], [0.072, 7.45, 7.795], [1.223, 1.496, 5.347], [10.139, 5.826, 9.923], [10.0, 9.317, 12.645], [8.544, 4.627, 5.316], [2.688, 9.681, 9.763], [0.797, 4.043, 5.34], [10.2, 1.578, 12.425], [3.434, 2.932, 5.631], [6.647, 9.966, 9.998], [5.918, 7.465, 7.109], [4.088, 4.281, 7.73], [10.306, 6.548, 5.338], [2.031, 9.906, 13.214], [8.363, 1.619, 7.681], [0.286, 5.98, 8.476], [3.765, 5.519, 12.518], [2.669, 10.062, 6.181], [2.305, 9.816, 18.435], [9.507, 0.617, 8.304], [7.537, 9.067, 8.936], [5.611, 6.534, 8.401], [2.092, 7.518, 6.168], [8.942, 9.605, 8.408], [4.738, 3.371, 6.534], [7.74, 1.449, 11.533], [9.787, 1.12, 9.818], [7.131, 2.637, 8.071], [1.788, 3.089, 7.593], [9.318, 3.472, 10.774], [5.706, 2.26, 7.304], [6.842, 6.506, 6.172], [5.825, 3.658, 15.861], [5.029, 1.381, 10.573], [9.301, 1.9, 11.163], [6.093, 7.739, 14.694], [5.54, 6.745, 10.994], [5.048, 7.77, 13.38], [1.436, 9.307, 10.698], [4.097, 9.344, 10.515], [2.748, 0.796, 9.484], [3.328, 1.952, 10.453], [9.033, 5.064, 10.862], [1.808, 2.898, 5.956], [3.081, 8.616, 6.816], [9.115, 5.682, 19.631], [2.24, 9.212, 23.393], [3.192, 8.554, 18.88], [5.74, 9.21, 23.389], [7.652, 7.683, 14.244], [9.417, 10.191, 17.737], [2.587, 5.577, 19.69], [3.991, 2.812, 22.955], [0.533, 3.821, 18.08], [4.043, 1.753, 19.274], [5.979, 9.226, 15.35], [10.311, 7.98, 15.163], [3.993, 4.282, 21.564], [7.493, 4.281, 21.573], [0.112, 7.293, 17.004], [2.249, 6.769, 23.337], [5.887, 8.045, 18.663], [0.49, 4.285, 21.576], [7.49, 2.808, 22.96], [10.625, 1.218, 17.61], [5.815, 5.672, 19.742], [9.24, 6.768, 23.344], [2.416, 4.453, 18.0], [0.464, 2.096, 19.334], [5.833, 2.956, 19.288], [9.183, 0.31, 19.652], [1.91, 6.464, 17.254], [2.244, 3.961, 23.385], [7.494, 1.556, 21.373], [4.13, 6.888, 19.346], [3.999, 6.81, 21.379], [0.483, 1.559, 21.378], [7.408, 0.362, 17.696], [5.743, 5.399, 21.861], [0.488, 9.53, 21.579], [7.493, 6.808, 21.382], [8.801, 10.626, 15.605], [3.989, 9.53, 21.572], [9.238, 3.959, 23.393], [9.122, 4.442, 18.066], [8.979, 9.126, 14.268], [3.992, 8.061, 22.966], [5.814, 4.355, 17.764], [0.49, 8.064, 22.972], [9.24, 5.4, 21.869], [1.985, 0.308, 19.711], [5.742, 1.516, 23.325], [7.491, 8.06, 22.969], [3.989, 1.555, 21.373], [4.025, 3.052, 17.658], [7.493, 9.528, 21.575], [5.742, 6.766, 23.338], [7.282, 1.693, 15.906], [0.489, 2.812, 22.963], [5.35, 6.682, 15.678], [5.742, 10.644, 21.856], [0.493, 6.811, 21.387], [9.238, 9.212, 23.397], [2.239, 10.648, 21.862], [5.738, 3.958, 23.386], [7.512, 6.958, 19.197], [0.929, 9.245, 17.735], [5.656, 0.426, 19.663], [3.538, 8.682, 16.034], [2.239, 1.52, 23.33], [9.239, 10.648, 21.863], [7.45, 1.69, 19.301], [2.244, 5.401, 21.863], [4.232, 5.698, 17.647], [9.237, 1.517, 23.336], [2.976, 1.264, 14.978], [7.723, 2.956, 17.452], [2.761, 4.034, 15.854], [1.199, 7.379, 12.512], [4.0, 2.569, 15.717], [1.488, 1.703, 13.38], [3.462, 0.339, 17.797], [7.382, 5.618, 17.708], [5.35, 9.715, 17.409], [2.496, 6.364, 14.672], [6.152, 3.798, 13.812], [2.917, 4.688, 13.951], [1.319, 4.092, 13.482], [4.295, 3.315, 13.988], [8.979, 8.125, 18.048], [6.265, 5.557, 13.365], [2.358, 2.886, 19.487], [3.481, 6.913, 16.094], [4.037, 9.973, 14.18], [5.398, 1.116, 15.989], [0.194, 6.058, 13.68], [7.528, 2.658, 14.215], [9.831, 5.593, 16.526], [9.106, 2.935, 19.564]]}, "run_times": ["melt and quench of 2 cells with the learned potential PET-MAD, 64 runs (166 atoms): 2,174 to 5,168 s each on 4 vCPUs (AMD EPYC, Intel Xeon).", "r²SCAN relaxation, 128 runs (166 atoms): 127 to 1,199 s each on 16 vCPUs (AMD EPYC, Intel Xeon).", "HSE06 single point, 3 runs (166 atoms): 508 to 997 s each on 16 vCPUs (AMD EPYC, Intel Xeon)."]}